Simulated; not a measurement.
{"molecule": "AlMe(NEtMe)", "what": "The cross section and rate for the ionisation of (ethylmethylamido)(methyl)aluminium by electrons, with its polarisability, in the gas", "formula": "C4H11AlN", "ligands": {"Me": "methyl", "NEtMe": "ethylmethylamido"}, "about": "Each species is calculated as one molecule in vacuum, in its lowest form found. Molecules are chosen to fill series, and some have never been made.", "series": ["The ions of MMe(NEtMe), in the gas", "The ions of Al(NEtMe)X, in the gas", "The ions of AlMeX, in the gas", "The ions of AlMe₂₋ₙ(NEtMe)ₙ, in the gas"], "method": {"structure": "The lowest form found of the neutral, a doublet, from starts that the learned potential OrbMol-v2 proposed. It was relaxed in ωB97X-D3(BJ), in PySCF.", "cross_section": "The binary-encounter-Bethe (BEB) model of Kim and Rudd (Phys. Rev. A 50, 3954), a formula with no fitted constant, on the binding and kinetic energies of Hartree–Fock orbitals from PySCF 2.15.1. Those are in def2-TZVP. The level with the largest share (97%) of the orbital that ωB97X-D3(BJ)'s ion lacks is moved to ωB97M-V's vertical ionisation energy, as is any that lies above that, and the others keep Hartree–Fock's energies, which are often too deep. The rates depend strongly on those levels, so they're rougher than the peak. It's the total over all the ions that a collision gives, but leaves out excitation followed by autoionisation. Orbitals of like energies are listed together. Atoms beyond Ne have that basis uncontracted, and SBKJC core potentials, after Huo and Kim (Chem. Phys. Lett. 319, 576). Ionisation from those cores is left out.", "on_G₀W₀'s_levels": "The same sum, on ωB97X-D3(BJ)'s orbitals in that basis, with their binding energies from PySCF's G₀W₀ (density-fitted, by analytic continuation), and with no level moved. Each estimates a band of the photoelectron spectrum, without spin–orbit coupling, though beyond about 20 eV a real band often breaks up into satellites. Levels that DFT puts deeper than 40 eV only keep DFT's energies, and are marked so. A level's make-up is Löwdin's, in the free atoms' orbitals. Each spin has levels of its own, which only roughly stand for the ion's multiplets.", "dipole_and_polarisability": "ωB97M-V without its VV10 term, in PySCF, with all electrons in x2c-TZVPPall and diffuse functions. The polarisability is the electronic part alone, from the dipole in small static fields."}, "checks_against_measurements": ["On 13 measured peak cross sections of main-group molecules (etchants, CO2 and halides of Si, Ga, Ge and Sn), BEB on Hartree–Fock's levels is off by a mean of 1.54 Å² (20.6%), and it misses the limits that were set beforehand (20% in values, 50% in their differences, and 85% of those with the right sign). Its mean signed error is -9.8%, and its largest is 3.71 Å². Its differences between related molecules are 38% off, and 10 of the 11 that are clearly not zero have the right sign. On those 13, BEB on G₀W₀'s levels is off by 22.7%, and misses the limits too. On 7 more (alcohols, oxides of nitrogen and C2H2), which are too few to judge, the two are off by 12.5% and 20.6%, or 16.1% and 19.5% with a rough value for SiMe4.", "The rates, and the cross sections away from the peak, aren't checked.", "On 240 measured photoelectron bands up to 20 eV, of 50 small closed-shell molecules with no metal (matched in order), G₀W₀ is off by a mean of 0.24 eV (1.6%) and at most 1.0 eV, which passes the limit of 3% that was set beforehand. On 58 measured first bands of closed shells, many with heavy atoms, G₀W₀ is off by a mean of 0.15 eV (1.3%) and at most 0.5 eV, which passes the limit of 3% that was set beforehand. Radicals' aren't checked.", "On 16 measured polarisabilities (of hydrides, halides, three metallocenes and OsO4), ωB97M-V is off by a mean of 0.31 Å³ (3.6%), which passes the limit of 6% that was set beforehand, as do its trends. It had no case like this one, so this counts as unchecked."], "vertical_ionisation_energy_eV": {"ωB97M-V": 6.95, "PBE0-D3(BJ)": 7.14, "r²SCAN-D4": 7.17, "B2GP-PLYP-D3(BJ)": 7.04, "CCSD(T)": 7.08}, "Hartree–Fock_orbitals_[binding_eV,kinetic_eV,electrons]": [[7.8, 14.8, 1, "moved to the ionisation energy"], [9.3, 39.4, 2], [11.1, 28.3, 1], [11.8, 32.0, 1], [12.8, 29.4, 2], [13.3, 31.9, 2], [13.8, 30.9, 2], [14.6, 26.1, 6], [15.1, 30.2, 2], [15.9, 29.6, 2], [16.8, 28.3, 2], [17.6, 26.3, 2], [21.5, 36.5, 2], [24.3, 36.9, 2], [24.8, 31.9, 2], [27.1, 37.1, 2], [32.0, 45.5, 2], [305.4, 436.0, 8], [422.4, 601.9, 2]], "BEB_cross_section_Å²": {"8 eV": 0.261, "10 eV": 0.832, "12 eV": 1.55, "15 eV": 3.06, "20 eV": 6.76, "30 eV": 11.9, "50 eV": 16.0, "70 eV": 16.7, "100 eV": 16.0, "200 eV": 12.5, "500 eV": 7.19, "1000 eV": 4.33}, "its_peak": {"eV": 70, "Å²": 16.7}, "BEB_rate_coefficient_for_Maxwellian_electrons_m³_per_s": {"kT = 2 eV": {"value": 9.9e-16, "with_the_methods'_highest_and_lowest_ionisation_energies": [8.9e-16, 9.9e-16]}, "kT = 3 eV": {"value": 5.4e-15, "with_the_methods'_highest_and_lowest_ionisation_energies": [5e-15, 5.4e-15]}, "kT = 5 eV": {"value": 2.7e-14, "with_the_methods'_highest_and_lowest_ionisation_energies": [2.6e-14, 2.7e-14]}, "kT = 10 eV": {"value": 1.3e-13, "with_the_methods'_highest_and_lowest_ionisation_energies": [1.2e-13, 1.3e-13]}}, "on_G₀W₀'s_levels": {"G₀W₀_levels_[binding_eV,kinetic_eV,electrons,make-up]": [[7.5, 16.1, 1, "46% Al 3p, 31% Al 3s"], [8.5, 40.0, 2, "68% N 2p"], [10.6, 31.3, 1, "56% C 2p"], [11.0, 33.9, 1, "50% C 2p, 23% N 2p"], [12.2, 29.5, 2, "50% C 2p, 38% H 1s"], [12.5, 31.4, 2, "47% C 2p, 26% H 1s"], [13.0, 31.3, 2, "62% C 2p, 28% H 1s"], [13.8, 26.7, 6, "59% C 2p, 36% H 1s"], [14.2, 30.1, 2, "52% C 2p, 24% H 1s"], [14.7, 30.3, 2, "56% C 2p, 22% H 1s"], [15.6, 29.2, 2, "54% C 2p, 21% H 1s"], [16.3, 26.4, 2, "49% C 2p, 22% N 2p"], [19.3, 37.5, 2, "31% H 1s, 25% C 2p"], [21.6, 38.0, 2, "39% C 2s, 32% H 1s"], [21.9, 32.7, 2, "50% C 2s, 37% H 1s"], [23.8, 38.2, 2, "53% C 2s, 27% H 1s"], [27.2, 46.1, 2, "41% N 2s, 28% C 2s"], [279.5, 435.5, 8, "99% C 1s", "DFT's"], [391.4, 601.4, 2, "100% N 1s", "DFT's"]], "BEB_cross_section_Å²": {"8 eV": 0.107, "10 eV": 0.767, "12 eV": 1.58, "15 eV": 3.57, "20 eV": 7.8, "30 eV": 13.6, "50 eV": 17.8, "70 eV": 18.4, "100 eV": 17.6, "200 eV": 13.6, "500 eV": 7.8, "1000 eV": 4.69}, "its_peak": {"eV": 68, "Å²": 18.4}, "BEB_rate_coefficient_for_Maxwellian_electrons_m³_per_s": {"kT = 2 eV": 9.4e-16, "kT = 3 eV": 5.7e-15, "kT = 5 eV": 3e-14, "kT = 10 eV": 1.4e-13}, "agreement": "Its first level, at 7.46 eV, is 7% above ωB97M-V's vertical ionisation energy. Its peak is 11% above that on Hartree–Fock's levels, and its rate at kT = 3 eV is 5% above theirs."}, "in_ωB97M-V": {"dipole_moment_D": 0.52, "mean_polarisability_Å³": 15.0}, "atoms_in_ωB97X-D3(BJ)_Å": "Al 0.000 0.000 0.000; C 0.938 1.706 0.317; H 0.667 2.440 -0.463; H 0.699 2.150 1.295; H 2.030 1.555 0.266; C 2.682 -1.124 -2.513; C 1.357 -0.360 -2.482; N 0.392 -0.873 -1.512; C -0.197 -2.146 -1.893; H 3.170 -1.089 -1.526; H 3.369 -0.684 -3.254; H 2.537 -2.182 -2.781; H 0.902 -0.371 -3.493; H 1.562 0.698 -2.251; H 0.548 -2.961 -1.951; H -0.694 -2.081 -2.881; H -0.957 -2.451 -1.157", "run_times": ["ωB97X-D3(BJ) relaxations of a neutral species, with its vibrations, and its single points in four functionals and with spin–orbit coupling, and its ions at that structure, its Hartree–Fock orbitals and its dipole in small fields, in PySCF (17 atoms): 706 s on 8 vCPUs (AMD EPYC).", "ωB97X-D3(BJ) single points of a neutral and its cation, with the neutral's Hartree–Fock orbitals and G0W0 levels, in PySCF (17 atoms): 112 s on 4 vCPUs (Intel Xeon)."]}